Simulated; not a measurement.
{"formula": "Hf3SiO8", "space_group": "P-43m", "property": "quasiparticle band gap", "method": {"name": "G₀W₀ from r²SCAN, without phonons or spin–orbit coupling, but for the values that name the coupling", "program": "dft", "known_error": "In our tests on 47 oxides of early transition metals, G₀W₀ from r²SCAN was nearly always too wide: by 0.3 eV on average against ten band gaps, and by 1.2 against 37 edges of absorption. With Ti, V or Cr that is probably partly because our basis is incomplete."}, "notes": ["Those differ slightly, which adds to the error of any difference between the runs, and can by itself fail a check.", "For the gap with spin–orbit coupling, each band edge is moved as the coupling moves it in r²SCAN.", "Excitons absorb light below this gap: by some tens of meV in a covalent semiconductor, by up to several tenths of an eV in an oxide, and by 1 to 4 eV where molecular ions or separate groups, such as NO₂⁻ or VO₄³⁻, hold them.", "The DFT code gives the quasiparticle levels, and our own scripts extrapolate them in plane waves and k-points and interpolate them onto a denser mesh of k-points.", "Coordinates of k are in the reciprocal axes of the conventional cell."], "structure": {"cell": {"a": 4.998}, "sites": [["Hf", "3c", 0, 0.5, 0.5], ["Si", "1a", 0, 0, 0], ["O", "4e", 0.193, 0.193, 0.193], ["O", "4e", 0.6957, 0.6957, 0.6957]], "relaxed_in": "r²SCAN", "starting_structure": "a calculated one from the Alexandria database"}, "values": {"band_gap_eV": 6.57, "gap_type": "indirect, but nearly direct", "valence_top_at": "X", "conduction_bottom_at": "Γ", "least_direct_gap_eV": 6.62, "least_direct_gap_at": "Γ", "numerical_error_eV": 0.07, "quasiparticle_weight_at_valence_top": 0.79, "quasiparticle_weight_at_conduction_bottom": 0.83, "gap_between_the_same_states_in_r²SCAN_eV": 4.81, "gap_between_the_same_states_with_bare_exchange_eV": 15.4, "band_gap_with_spin_orbit_eV": 6.57, "least_direct_gap_with_spin_orbit_eV": 6.61}, "ground_state": {"method": "r²SCAN", "program": "dft", "energy_above_hull_meV_per_atom": 69, "band_gap_eV": 4.81, "band_gap_with_spin_orbit_eV": 4.8, "magnetic_order": "none"}, "notes_on_the_results": {"notes": ["Other k-points, in another valley or along a flat band, lie so near an edge in energy that whether the gap is direct is too close to tell. Taken at face value, the valence band is 0.02 eV lower at a point near k = (0.3, 0, 0) than at X.", "On 64 k-points, with the screening and the empty bands cut off at 100 eV, G₀W₀'s gap is an unconverged 6.17 eV. Extrapolating the mesh, from 16 and 64 points, changes that by 0.00 eV. Extrapolating the basis, by runs with harder PAW files and cutoffs of up to 400 eV on a coarser mesh, and by a remainder that is fitted to higher cutoffs in small cells, changes it by +0.41 eV. The numerical error is about ±0.07 eV, mostly from the basis.", "Spin–orbit coupling changes r²SCAN's gap by under 0.02 eV."]}, "run_times": {"this_property": ["G₀W₀@r²SCAN quasiparticle energies with their ground state, 3 runs (12 atoms, 349 bands, 100 eV screening cutoff): from 7 s (4 k-points) to 62 s (4×4×4 k-mesh) on 4 vCPUs (Intel Xeon), summing to 88 s.", "G₀W₀@r²SCAN quasiparticle energies with their ground state, 2 runs (12 atoms, 4 k-points): 68 s (666 bands, 165 eV screening cutoff) and 2.8 min (1,254 bands, 260 eV screening cutoff) on 4 vCPUs (Intel Xeon).", "G₀W₀@r²SCAN quasiparticle energies with their ground state (12 atoms, 4 k-points, 2,334 bands, 400 eV screening cutoff): 6.1 min on 16 vCPUs (Intel Xeon).", "r²SCAN single point with band energies, 2 runs (12 atoms, 5×5×5 k-mesh): 4 s (bands at 1 k-point) and 5 s (bands at 6 k-points) on 4 vCPUs.", "r²SCAN+SOC single point with band energies (12 atoms, 5×5×5 k-mesh, with a search for the band edges over many further k-points): 41 s on 4 vCPUs (Intel Xeon Platinum 8259CL).", "Together these used 2.0 vCPU-hours."]}}